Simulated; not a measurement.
{"formula": "KNa2AuS2", "space_group": "Pnnm", "property": "Mössbauer parameters", "of": {"nucleus": "197Au"}, "method": {"name": "r²SCAN+rVV10", "program": "dft", "known_error": "Those of linear gold(I) were 11 to 38% too small, and those of square-planar gold(III) up to 1.9 mm/s off, most of all where the measured one is near zero."}, "notes": ["Spin–orbit coupling is left out, which can move the gradients at and beside Au. In our tests it moved some heavy elements' by next to nothing, and Bi's in Bi₂Se₃ by over half.", "The line was fitted to shifts from −1.47 to +2.45 mm/s, so one outside that range may be further off.", "The remaining notes are on the crystal's structure and ground state.", "The gap in r²SCAN+rVV10 is typically 20 to 30% too narrow, by our tests.", "With spin–orbit coupling a gap in r²SCAN+rVV10 is usually too narrow, so it needn't be nearer the real one than the gap without."], "caution": "The crystal's structure or ground state is in some doubt; see the notes after the results.", "values": {"sites": {"Au": {"isomer_shift_mm_per_s": null, "quadrupole_splitting_mm_per_s": -5.94, "Vzz_1e21_V_per_m2": -56.0, "asymmetry": 0.01, "Vzz_axis": "towards a neighbouring S"}}}, "structure": {"cell": {"a": 7.41, "b": 7.565, "c": 5.025}, "sites": [["K", "2a", 0, 0, 0], ["Na", "4g", 0.362, 0.2612, 0], ["Au", "2c", 0, 0.5, 0], ["S", "4g", 0.2694, 0.6533, 0]], "relaxed_in": "r²SCAN+rVV10", "starting_structure": "a calculated one from the Alexandria database"}, "ground_state": {"method": "r²SCAN+rVV10", "program": "dft", "energy_above_hull_meV_per_atom": 28, "magnetic_order": "none"}, "notes_on_the_results": {"notes": ["The parameters are for atoms at rest. Velocities are for the γ ray of 77.3 keV. The splitting has the sign of eQVzz, for the ground level's tabulated quadrupole moment Q of +547 mb (Stone, IAEA, INDC(NDS)-0833, 2021).", "At Au the isomer shift comes out as +3.22 mm/s.", "By Löwdin's projections in the DFT code, Au's d orbitals hold 9.69 electrons, and dxy + dx²−y² − (dxz + dyz)/2 − dz² is +0.26, with z along the axis of Vzz. These counts move charge from anions to cations, so they compare only between sites with like neighbours, and to about 0.03 electron. A positive imbalance makes Vzz more positive, but uneven p orbitals, which aren't counted, often outweigh it.", "The isomer shift is against a source in Pt, from the density at the nucleus by a straight line that is fitted to the measured shifts of 12 sites. It misses those by nearly a fifth of their range, so the shift isn't given as a value.", "The remaining notes are on the crystal's structure and ground state.", "The crystal's relaxation moved far from the starting structure."]}, "run_times": {"this_property": ["r²SCAN+rVV10 single point with electric field gradients (12 atoms, 144 k-points): 22 s on 4 vCPUs (Intel Xeon).", "r²SCAN+rVV10 single point (12 atoms, 144 k-points): 49 s on 4 vCPUs (Intel Xeon).", "Together these used 4.7 vCPU-minutes."]}}